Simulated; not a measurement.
{"formula": "NaGaP", "space_group": "C2/m", "property": "electric field gradients and quadrupole couplings", "method": {"name": "r²SCAN", "program": "dft", "known_error": "In our tests on 74 crystals, 83 quadrupole couplings of various elements lay typically 10% from the measured ones, and within 25% four times in five, though small ones can be far off."}, "notes": ["The gradients are for atoms at rest. Vzz is the tensor's principal value of largest size. A coupling is the size of eQVzz/h, for the isotope's tabulated quadrupole moment Q (Stone, IAEA, INDC(NDS)-0833, 2021)."], "caution": "Some of these results are doubtful; see the notes after them.", "structure": {"cell": {"a": 9.583, "b": 3.865, "c": 7.024, "beta": 100.09}, "sites": [["Na", "4i", 0.125, 0, 0.3443], ["Ga", "4i", 0.3812, 0, 0.0511], ["P", "4i", 0.1783, 0, 0.7708]], "relaxed_in": "r²SCAN", "starting_structure": "a calculated one from the Alexandria database"}, "values": {"sites": {"Na": {"Vzz_1e21_V_per_m2": 0.51, "asymmetry": 0.73, "isotope": "23Na", "quadrupole_coupling_size_MHz": 1.29, "highest_NQR_line_MHz": 0.702}, "Ga": {"Vzz_1e21_V_per_m2": -5.83, "asymmetry": 0.77, "Vzz_axis": "at 58° to its shortest bond (to P)", "isotope": "69Ga", "quadrupole_coupling_size_MHz": 24.1, "highest_NQR_line_MHz": 13.2}, "P": {"Vzz_1e21_V_per_m2": 1.87, "asymmetry": 0.89}}}, "ground_state": {"method": "r²SCAN", "program": "dft", "energy_above_hull_meV_per_atom": 0, "magnetic_order": "none"}, "notes_on_the_results": {"notes": ["By Löwdin's projections, Ga's p orbital along the axis of Vzz holds 0.77 electrons, and the two across it 0.60 each on average. These counts move charge from anions to cations, so they compare only between sites with like neighbours, and to about 0.03 electron. In our tests an imbalance of under 0.2 electron followed the gradient poorly.", "Where the asymmetry is near 1, Vzz's sign and axis say little.", "The remaining notes are on the crystal's structure and ground state.", "At its size, the gap in r²SCAN is typically 20 to 40% too narrow, by our tests, and can be under half the real one."]}, "run_times": {"this_property": ["r²SCAN single point with electric field gradients (6 atoms, 300 k-points): 14 s on 4 vCPUs (Intel Xeon).", "r²SCAN single point (6 atoms, 300 k-points): 17 s on 4 vCPUs (Intel Xeon).", "Together these used 2.1 vCPU-minutes."]}}